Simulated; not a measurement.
{"formula": "TiCo2Au", "space_group": "P4/mmm", "property": "orbital make-up of the electronic states", "method": {"name": "r²SCAN, with Löwdin's projections of the states", "program": "our DFT code", "known_error": "In our tests on 61 crystals, our DFT code and VASP agreed within 0.05 eV on a centre and 1 point on a share nine times in ten, but another choice of orbitals often changes a share by 10 to 60% of itself, and typically moves a centre by 0.1 eV, or by 0.3 for an early metal's d and 0.7 for a metal's p."}, "notes": ["Our DFT code projects the states on free atoms' orbitals, made orthogonal by Löwdin's method, and our own script averages over energy, so counts and shares are approximate.", "A shell's centre is the mean energy of the middle 80% of its filled states, over all its element's atoms, and its marks are the means around their 10% and 90% points. Its count includes its share of the bonds, so a formally empty shell has one too.", "Energies are from the Fermi level, and states are counted down to −12 eV, or −17 for Ti 3d. A shell may have gaps between its marks, so its centre is a mean and needn't be a level. Weight in a distant band can pull a mark far out, and the centre too.", "Densities of states are of both spins, and are converged to about 5%, except beside narrow peaks and in dips. Those at the Fermi level are averaged over about 0.1 eV, so beside a steep edge they take in its tail.", "The rest of the states lies in shells that aren't named, such as most elements' outer s, or in no orbital, as between the atoms. Most metals' empty p shells aren't projected on, so their neighbours' counts and shares take in part of that weight.", "These states are calculated without spin–orbit coupling, which would split Au 5d.", "The remaining notes are on the crystal's structure and ground state.", "r²SCAN puts the magnetic metals Cr, Fe and Co too low in energy beside many of their compounds, so one that has been made can seem unstable, most of all where that element is among its competing phases.", "r²SCAN can give a metal moments that are too large, or that the real one lacks, and can choose the wrong order."], "structure": {"cell": {"a": 3.831, "c": 3.589}, "sites": [["Ti", "1a", 0, 0, 0], ["Co", "2e", 0, 0.5, 0.5], ["Au", "1c", 0.5, 0.5, 0]], "relaxed_in": "r²SCAN", "starting_structure": "a calculated one from the Alexandria database"}, "values": {"filled_shells": {"Ti 3d": {"electrons_per_atom": 2.9, "centre_eV": -2.76, "lower_mark_eV": -6.3, "upper_mark_eV": -1.0}, "Co 3d": {"electrons_per_atom": 7.9, "centre_eV": -2.19, "lower_mark_eV": -4.1, "upper_mark_eV": -1.0}, "Au 5d": {"electrons_per_atom": 9.5, "centre_eV": -6.22, "lower_mark_eV": -7.0, "upper_mark_eV": -3.8}}, "states_at_the_fermi_level_per_eV_per_atom": 0.36, "mean_states_per_eV_per_atom_in_ranges_from_the_fermi_level": {"−1.5 to 0 eV": 0.85, "−0.3 to 0 eV": 0.3, "0 to 0.3 eV": 0.54, "0 to 1.5 eV": 1.36}, "shares_at_the_fermi_level_percent": {"Co 3d": 64, "Ti 3d": 11, "Au 5d": 4, "the rest": 20}, "states_at_the_fermi_level_per_eV_per_atom_of_its_element": {"Ti 3d": 0.16, "Co 3d": 0.47, "Au 5d": 0.061}}, "ground_state": {"method": "r²SCAN", "program": "our DFT code", "energy_above_hull_meV_per_atom": 114, "magnetic_order": "ferrimagnetic"}, "notes_on_the_results": {"notes": ["Within 1.5 eV of the Fermi level the density of states, per eV and atom and averaged over about 0.1 eV, is highest (2.20) at +0.85 eV. It stays above half of that from +0.48 to +1.43 eV. Within 1.5 eV of the Fermi level it is lowest (0.29) at −0.20 eV."]}, "run_times": {"this_property": ["Our DFT code, r²SCAN single point with density of states (4 atoms, 810 k-points, 5,202-point k-mesh for the density of states, spin-polarised): 57 s on 4 vCPUs (Intel Xeon)."]}}